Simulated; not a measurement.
{"formula": "Li2CaNbF8", "space_group": "I-4", "property": "magnetic ground state among collinear orders", "method": {"name": "r²SCAN", "program": "dft", "known_error": "On insulators without a U in our tests, it told rightly whether a magnet has a net moment or is an antiferromagnet in 124 of 135, missed measured ordered moments by 0.4 μB on average, and gave an order to 9 of 22 that really have none. Its competing phases and elements may have used any of our builds. Put on one zero, their energies agreed within 0.13 meV per atom in nine of ten, but about one magnetic run in fifty ended in another state."}, "notes": ["The moments are spins alone, and a site's is that within a sphere whose radius is about 0.4 of its atom's shortest bond. That holds only a third to three quarters of a 4d or 5d ion's spin."], "caution": "Some of these results are doubtful; see the notes after them.", "values": {"magnetic_order": "ferromagnetic", "kind_of_order_is_decided_in_this_method": false, "net_moment_μB_per_formula_unit": 1.0, "magnetisation_T": 0.087, "site_moments_μB": {"Nb": 0.56}, "list_of_orders": [{"order": "spins opposed in all of the Nb–Nb pairs at 5.09 Å and half at 6.31 Å", "energy_meV_per_magnetic_atom": 0.0}, {"order": "parallel spins", "energy_meV_per_magnetic_atom": 0}, {"order": "spins opposed in half of the Nb–Nb pairs at 5.09 Å and half at 6.31 Å", "energy_meV_per_magnetic_atom": 0.0}, {"order": "spins opposed in none of the Nb–Nb pairs at 5.09 Å and all at 6.31 Å", "energy_meV_per_magnetic_atom": 0.1}]}, "structure": {"cell": {"a": 5.092, "c": 10.363}, "sites": [["Li", "2a", 0, 0, 0], ["Li", "2c", 0, 0.5, 0.25], ["Ca", "2b", 0, 0, 0.5], ["Nb", "2d", 0, 0.5, 0.75], ["F", "8g", 0.1415, 0.2923, 0.9093], ["F", "8g", 0.1846, 0.7826, 0.3234]], "relaxed_in": "r²SCAN", "starting_structure": "a calculated one from the Open Quantum Materials Database"}, "ground_state": {"method": "r²SCAN", "program": "dft", "energy_above_hull_meV_per_atom": 0}, "notes_on_the_results": {"notes": ["By their coarse meshes of k-points, the list's energies can be several meV off.", "The lowest orders that were compared lie within 1 meV per magnetic atom of each other, so in this method the crystal would order only below about 10 K, if at all, unless other pairs of spins couple more strongly.", "The magnetic order is undecided, since the lowest states are too close to rank with confidence. One of them has opposed spins and no net moment, and the values are for another.", "This is the lowest state found from five collinear starts. The list's distances and energies, per Nb, are from rougher runs with fewer k-points, on the structure relaxed from parallel spins. With the full k-points, and relaxed only where that promised a gain, the best other state lies within 0.1 meV per Nb of it. The gap depends on the order: in r²SCAN and on the same k-points, another state, with opposed spins and no net moment, has a gap that is 0.09 eV wider. The list leaves out the state without moments, which lies at +587.", "Without a U, the gap in r²SCAN of a compound with moments on an open d shell can be several times too narrow."]}}